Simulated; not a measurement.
{"formula": "Sr4FePtO8", "space_group": "Cmmm", "property": "lattice thermal conductivity", "of": {"temperature_K": 600}, "method": {"name": "the phonons' Boltzmann equation with three-phonon, four-phonon and isotope scattering but none by electrons or spins, and wave-like tunnelling between branches, on forces from r²SCAN+U", "program": "The DFT code, phono3py 4.13 and FourPhonon 1.3, with our own scripts for the force constants", "known_error": "In our tests near 300 K, some in PBEsol, crystals that were too anharmonic for this method or had imaginary modes came out at 0.3 to 4 times the measured value."}, "notes": ["The crystal is taken as perfectly ordered, and any mixing of its elements on one kind of site, as in a solid solution, would usually lower the conductivity, and greatly if their masses differ widely.", "The forces are those of the ferromagnetic state that was calculated, at 0 K. Heat that the spins carry is left out, and so is their scattering of phonons. That scattering would lower the lattice's part, above all where the spins are disordered. In r²SCAN+U the crystal has no gap, or one of under 0.1 eV. Heat that electrons carry, which is most of a good metal's, is left out, and so is their scattering of phonons. In our test, InAs, InSb and black phosphorus, whose calculated gaps are under 0.1 eV, came within 13% of their measured conductivities. Cu, TiC and θ-TaN came within 15% of the lattice's part in published calculations that have that scattering, but W was 4 times as high. Al was about 2 to 3.5 times as high as published even without it. TiN, HfN, TaC and NbC, which were checked for their high values, were 4 to 9 times as high as published lattice parts.", "An element's sites are numbered in the order in which the structure lists them.", "The supercells' electrons are smeared by 0.2 eV, which weakens any anomaly that comes from the Fermi surface.", "Wavevectors q are in the reciprocal axes of the conventional cell. After ≡ comes the shortest equivalent one.", "The values leave out spin–orbit coupling.", "The remaining notes are on the crystal's structure and ground state.", "r²SCAN+U can choose the wrong magnetic order, or give one to a crystal that really has none."], "caution": "Some of these results are doubtful; see the notes after them.", "values": {"conductivity_W_per_m_K": null}, "structure": {"cell": {"a": 5.547, "b": 12.468, "c": 5.552}, "sites": [["Sr", "4i", 0, 0.3561, 0], ["Sr", "4j", 0, 0.1429, 0.5], ["Fe", "2a", 0, 0, 0], ["Pt", "2c", 0.5, 0, 0.5], ["O", "4i", 0, 0.1576, 0], ["O", "4j", 0, 0.337, 0.5], ["O", "8o", 0.2489, 0, 0.2483]], "relaxed_in": "r²SCAN+U (U = 2.5 eV on Fe)", "starting_structure": "a calculated one, made by putting other elements into a structure from the Materials Project or the Crystallography Open Database and relaxing it with the learned potential PET-OMat"}, "ground_state": {"method": "r²SCAN+U", "program": "dft", "energy_above_hull_meV_per_atom": 6, "magnetic_order": "ferromagnetic", "kind_of_order_is_decided_in_this_method": false}, "notes_on_the_results": {"notes": ["The conductivity isn't settled, since at 600 K the calculated widths of its phonons are on average 11.3% of their frequencies, and we trust this perturbation theory only up to 8%. The fitted force constants give no imaginary phonon.", "The solution itself came to 1.69 W/(m K), as a mean over directions. That and the figures below may be far off, and count as no values. In our tests, crystals that were too anharmonic mostly came out at 0.4 to 0.9 times their measured conductivities, but CuI at 4 times. The force constants were fitted to the forces in 100 randomly displaced supercells, without the long-range forces of Born charges, which need a gap.", "By direction, the solution came to 1.68 W/(m K) along a, 1.72 along b and 1.66 along c.", "The heat capacity is 2.88 MJ/(m³ K). In displacements as large as classical thermal motion's, the cubic forces are 24% of the harmonic ones. The strongest bonds set that figure, which says little of a loosely held atom. Over all the modes, most of which carry little heat, the phonons' widths are on average 11.3% of their frequencies. Four-phonon collisions make 21% of the scattering of those that carry the heat.", "Half of the heat is carried by phonons below 56 cm⁻¹, and nine tenths below 227, in a spectrum that reaches 667 and whose widest gap runs from 491 to 530. Half is carried by free paths of over 10.0 nm, in modes that hold 0.50% of the heat capacity. Half is carried by phonons that are faster than 3.0 km/s, and half by those that live longer than 3.2 ps. These medians follow whichever modes still carry the heat, so more scattering can raise them.", "By frequency, in steps of 50 cm⁻¹ from zero, the shares of the heat are 39, 36, 7, 6, 4, 1 and 2%, with 5% above 350. By branch, counted from the lowest at each wavevector, the first 6 carry 23, 29, 21, 2, 1 and 0%, and the other 36 together 23%.", "These are the 8 modes with the largest shares of the heat on this mesh of 486 wavevectors, each with its number of equivalent wavevectors, its frequency, speed and lifetime, and their joint share: branch 3 at q = (1/9, 0, 0), ×2, 38 cm⁻¹, 5.5 km/s, 11 ps, 4.0%; branch 3 at q = (0, 0, 1/9), ×2, 37 cm⁻¹, 5.5 km/s, 10 ps, 3.6%; branch 2 at q = (0, 0, 1/9), ×2, 22 cm⁻¹, 3.3 km/s, 25 ps, 3.3%; branch 3 at q = (0, 1/3, 0), ×2, 53 cm⁻¹, 5.8 km/s, 5.0 ps, 2.9%; branch 3 at q = (0, 1/3, 1/9), ×4, 63 cm⁻¹, 5.3 km/s, 3.7 ps, 2.8%; branch 2 at q = (1/9, 0, 0), ×2, 21 cm⁻¹, 3.2 km/s, 22 ps, 2.7%; branch 1 at q = (0, 1/3, 0), ×2, 27 cm⁻¹, 3.0 km/s, 16 ps, 2.5%; branch 3 at q = (1/9, 0, 1/9), ×4, 52 cm⁻¹, 5.2 km/s, 4.0 ps, 2.4%. The modes nearest Γ also stand for the longer waves that the mesh misses, so their shares, and those of the lowest frequencies, depend on the mesh. The four-phonon rates are sampled at random, so the lifetime and share of a mode that is scattered mostly that way can be far off.", "It would be 25% higher without four-phonon scattering, the same with one isotope of each element, and the same by relaxation times, which treat every collision as resisting the flow. Tunnelling between modes gives 31% of it, or 0.52 W/(m K), which is left out of the shares of the heat above. Our own correction for the longest sound waves, which phono3py's mesh samples poorly, gives 12% of the conductivity. In grains of 100 nm, whose walls scatter every phonon, it is 1.50 W/(m K), or 89% as much. That includes 0.52 W/(m K) of tunnelling, which was calculated again with the walls' scattering added to the modes' widths. Of the heat in those grains, tunnelling aside, half is carried below 63 cm⁻¹ and nine tenths below 255, and the lowest three branches carry 68%. With tunnelling, the conductivity within such a grain is 1.49 W/(m K) along a, 1.53 along b and 1.47 along c. Tunnelling isn't calculated again for the mean values without four-phonon scattering and with one isotope of each element, but is held at 0.52 W/(m K).", "By the fitted force constants, the lowest optical mode at Γ is 67 cm⁻¹, with 68% of its kinetic energy on O (29% on O3 and 21% on O1) and 32% on Sr (20% on Sr2 and 11% on Sr1); and the lowest mode of the waves that double the cell, at the zone-boundary point q = (1, 0, 0) ≡ (0, 1, 0), is 64 cm⁻¹, moving the atoms mostly along c, with 42% of its kinetic energy on Sr (22% on Sr2 and 20% on Sr1), 32% on Pt and 17% on O (11% on O3). A mode can be low because its atoms are heavy, so these shares needn't show which atom is held most loosely.", "At 600 K its phonons are strongly damped. Heat then also shifts their frequencies, which is left out, and can change the value by a third or more.", "A separate calculation of its harmonic spectrum, by frozen waves, found no imaginary mode at its own wavevectors.", "The remaining notes are on the crystal's structure and ground state.", "The magnetic order is undecided, since the lowest states are too close to rank with confidence.", "The ground state's Fermi level lies about 0.4 eV below a gap of about 0.9 eV, with 1 hole between them for every 14 atoms.", "The crystal comes out as a metal with its U, which suits insulators: a U favours moments, and an order of charges or orbitals that would open a gap can be missed.", "Spin–orbit coupling takes the ground state's density of states at the Fermi level from 0.40 to 0.49 per eV per atom."]}, "run_times": {"this_property": ["Drawing of randomly displaced supercells: 2 s on 4 vCPUs (AMD EPYC).", "r²SCAN+U single point, 104 runs (spin-polarised): from 38 s (42 atoms, 30 k-points) to 5.2 min (56 atoms, 3×3×3 k-mesh) on 16 vCPUs (AMD EPYC), summing to 2.5 h.", "phono3py and FourPhonon, phonon Boltzmann transport with three-phonon scattering and randomly sampled four-phonon processes, after a fit of force constants to given forces (14 atoms, 486 three-phonon q-points): 4.8 min on 16 vCPUs (AMD EPYC).", "Together these used 42 vCPU-hours."]}}